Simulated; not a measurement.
{"formula": "PrRu4P12", "space_group": "Im-3", "property": "relaxed structure and ground state", "method": {"name": "HSEsol", "program": "our DFT code", "in_general": "The crystal is relaxed with density functional theory in our DFT code, a plane-wave PAW code, using HSEsol, a hybrid of PBEsol with a quarter of exact exchange at short range, with spin. DFT starts from a learned potential's guess (PET-MAD or PET-OMat) where that lies near the starting structure, and from the starting structure too where the guess goes far. A few collinear magnetic orders are tried wherever a moment survives, and the relaxation keeps the starting symmetry unless such an order lowers it. All this is at 0 K, for perfectly ordered crystals, without zero-point energy, spin–orbit coupling, a Hubbard U or long-range dispersion forces. Here r²SCAN relaxes each crystal first and searches its magnetic orders. HSEsol then relaxes it again on a coarser k-mesh, and its energy is corrected to the usual mesh by the change that r²SCAN shows between the two. In HSE06, where we tested it, that leaves an error of about 2 meV per atom in an insulator, and up to 20 in a metal. Where both functionals give a crystal no moments and a gap of over 0.15 eV, and r²SCAN shows that the coarser mesh displaces its structure, that is corrected in the same way.", "caveats": ["Holding 4f in the core can leave false steps in formation energy against La and Lu, which keep it in the valence. We haven't measured them in HSEsol. A frozen 4f shell overstates the lanthanides' contraction. In our r²SCAN tests against measured cells, insulators' volumes were typically 2% too large with Pr or Nd and 1 to 2% too small with Dy to Tm, against 0.5% too large with Y, La or Lu.", "HSEsol keeps HSE06's screening length, which HSE06's authors chose partly by its agreement with 13 solids' measured band gaps.", "Our PAW files hold the 4f electrons of Pr in the core, as those of a trivalent ion, so its 4f moments and levels are left out unless a method treats that shell by name."]}, "notes": ["Pr is calculated as trivalent, with its 4f electrons held in the core, so their moment and levels are left out. Its PAW file is pslibrary's, regenerated by Quantum ESPRESSO 7.5's atomic code with an added f projector that was set by agreement with VASP.", "Holding 4f in the core can leave false steps in formation energy against La and Lu, which keep it in the valence. We haven't measured them in HSEsol. A frozen 4f shell overstates the lanthanides' contraction. In our r²SCAN tests against measured cells, insulators' volumes were typically 2% too large with Pr or Nd and 1 to 2% too small with Dy to Tm, against 0.5% too large with Y, La or Lu.", "HSEsol began from r²SCAN's result, and ran on a coarser k-mesh. Its energy is corrected to the usual mesh by the change that r²SCAN shows between the two, which in a metal leaves it uncertain by 5 to 20 meV per atom."], "structure": {"cell": {"a": 7.983}, "sites": [["Pr", "2a", 0, 0, 0], ["Ru", "8c", 0.25, 0.25, 0.25], ["P", "24g", 0, 0.1441, 0.3585]], "relaxed_in": "HSEsol", "starting_structure": "a calculated one from the Materials Project", "before_relaxation": {"space_group": "Im-3", "cell": {"a": 8.072}, "sites": [["Pr", "2a", 0, 0, 0], ["Ru", "8c", 0.25, 0.25, 0.25], ["P", "24g", 0, 0.1434, 0.3584]]}}, "values": {"volume_Å3_per_atom": 14.96, "density_g_per_cm3": 5.99, "formation_energy_eV_per_atom": -0.879, "band_gap_eV": 0.0, "magnetic_order_without_4f_moments": "none"}, "notes_on_the_results": {"notes": ["Relaxed PrRu₄P₁₂: space group Im-3, 17 atoms in the primitive cell, 14.96 Å³ per atom, 5.99 g/cm³", "Neighbours: Pr has 12 P at 3.08 Å and 8 Ru at 3.46 Å. Ru has 6 P at 2.33 Å and 2 Pr at 3.46 Å [RuP₆ octahedron, angles 82 to 98°]. P has 2 P at 2.26 and 2.30 Å, 2 Ru at 2.33 Å and 1 Pr at 3.08 Å. The shortest Ru–Ru distance is 3.99 Å.", "Formation energy: −0.879 eV per atom, from double hcp Pr (space group P6_3/mmc), hcp Ru (space group P6_3/mmc) and black P (space group Cmce; measured enthalpies usually start from red P or else from white P, which lies higher).", "Magnetism: no moments. Pr's 4f moment is left out, since its 4f electrons are held in the core. No lower state with moments came from a search in r²SCAN, or from a start with high spins in HSEsol.", "r²SCAN had relaxed the crystal to 15.51 Å³ per atom.", "Band gap (HSEsol): none, so it is a metal."]}, "run_times": {"this_calculation": ["The learned potential PET-OMat, first guess at the structure, which DFT may not use (17 atoms): 8 s on 4 vCPUs (AMD EPYC).", "Our DFT code, r²SCAN single point, 6 runs (17 atoms): from 7 s (4×4×4 k-mesh) to 16 s (7×7×7 k-mesh) on 4 vCPUs, summing to 76 s.", "Our DFT code, r²SCAN relaxation (17 atoms, 6×6×6 k-mesh, 5 steps): 13 s on 16 vCPUs (AMD EPYC).", "Our DFT code, HSEsol single point, 3 runs (17 atoms, 4×4×4 k-mesh): from 45 s to 78 s (spin-polarised) on 16 vCPUs (AMD EPYC), summing to 3.2 min.", "Our DFT code, HSEsol relaxation (17 atoms, 4×4×4 k-mesh, 5 steps): 4.5 min on 16 vCPUs (Intel Xeon).", "Together these used 2.2 vCPU-hours."]}}